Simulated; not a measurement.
{"material": "InP₃ on 4H-SiC(0001)", "family": "contacts to silicon carbide", "design": {"semiconductor": "4H-SiC", "face": "(0001)", "contact": "InP3"}, "name": "InP₃ on 4H-SiC(0001)", "semiconductor": "4H-SiC", "semiconductor_face": "(0001)", "contact": "InP3", "contact_structure": "relaxed from COD 1536650", "contact_space_group": "R-3m", "spin": "none, so any magnetic order is left out", "terminating_element": null, "segregated_element": null, "method": "Periodic cells of alternating semiconductor and contact, each with two interfaces and its own orientation of the contact, which takes the strain. The learned potential PET-MAD chose each cell's endings and arrangement. Our DFT code then relaxed all but the semiconductor's middle in r²SCAN (PAW, 480 eV). A barrier joins r²SCAN's Fermi level to the bulk's HSE06 band edges through the electrostatic potential in that middle, with spin–orbit coupling in the valence edge. It is the named face's, and the interface energy is the mean of that face's and the opposite one's. The interface energy is against the bulk semiconductor and the strained contact, whose strain energy is the learned potential's, at the chemical potentials given, which are in the middle of any range that is left free, and against the pure element for any added atoms. That with no reservoir has each cell at the potentials that favour it least, of those that the two crystals allow. A relaxation has settled once its forces are under 0.12 eV/Å and the next step promises under 0.03 eV, or once they are under 0.35 eV/Å and two steps have gained under 0.03 eV.", "check_against_measurements": {"summary": "This method failed its comparison with measurements on such contacts. Against 8 published barriers of cleanly laid or reacted contacts on bare 6H-SiC, it was 0.39 eV off (root mean square), and 0.18 eV too high on average. Seven more, on oxygen-covered 3C-SiC, were 0.71 eV too low. Over all 15, the difference between two contacts was 0.51 eV off, which is worse than the 0.41 eV of predicting none, and had the right sign in only 12 of 23 pairs that differ by 0.2 eV or more. Most compounds, and interface energies, are unchecked. The calculated gaps are 0.11 to 0.14 eV under the measured ones in Hara's thesis (Kyoto University). So these values are this method's, and aren't known to be a real contact's.", "properties": {}}, "notes": ["on this polar face the barrier is rough, as the potential's slope in the semiconductor's middle is followed in a straight line to the face", "every interface is clean and at 0 K; the search lets the outer 3 to 4 Å of each crystal mix, which for a reactive metal can take up most or all of the contact, as that may be only 11 Å thick", "the search is short and can miss the lowest arrangement, and the barriers have no image lowering or band bending", "the k-mesh is shifted to leave out the zone's centre, so states at a band's very edge aren't sampled; a negative barrier means that the Fermi level lies in the band, and its size is rough", "VASP supplied the band edges' small steps from the k-mesh to the true extrema, and the spin–orbit shift", "the search could add or remove outer atoms, so the element that meets the contact needn't be the one that usually ends this face"], "electron_barrier_eV": 0.93, "hole_barrier_eV": 2.2, "hse06_band_gap_eV": 3.14, "interface_energy_J_per_m2": 1.58, "interface_energy_with_no_reservoir_J_per_m2": 1.62, "values_are": "means over the cells", "cells_without_a_result": 0, "barrier_standard_error_eV": 0.46, "barrier_standard_error_is": "from these cells' scatter", "chemical_potentials_against_the_elements_eV": {"Si": -0.36, "C": -0.36, "In": -0.29, "P": -0.1}, "cells": [{"contact_face": "(11-23)", "contact_strains_percent": [3.6, -3.0], "area_angstrom2": 65.5, "formula": "C72In12P31Si72", "electron_barrier_eV": 0.48, "hole_barrier_eV": 2.66, "interface_energy_J_per_m2": 1.61, "rough_electron_barrier_at_the_opposite_face_eV": 0.9, "k_mesh": [6, 2, 1], "largest_force_eV_per_angstrom": 0.082, "relaxation_settled": true, "thickest_mixed_layer_angstrom": 0.0, "contact_atoms": 43, "contact_atoms_over_3.6_angstrom_from_the_semiconductors": 27, "structure_from_the_learned_potential": {"lattice_angstrom": [[0.0, 5.327, 0.0], [-12.303, 0.0, 0.0], [1.485, 1.655, 36.745]], "species": ["P", "P", "P", "In", "In", "In", "P", "P", "P", "P", "P", "P", "P", "C", "C", "C", "C", "C", "C", "C", "C", "Si", "Si", "Si", "Si", "Si", "Si", "Si", "Si", "C", "C", "C", "C", "C", "C", "C", "C", "Si", "Si", "Si", "Si", "Si", "Si", "Si", "Si", "C", "C", "C", "C", "C", "C", "C", "C", "Si", "Si", "Si", "Si", "Si", "Si", "Si", "Si", "C", "C", "C", "C", "C", "C", "C", "C", "Si", "Si", "Si", "Si", "Si", "Si", "Si", "Si", "C", "C", "C", "C", "C", "C", "C", "C", "Si", "Si", "Si", "Si", "Si", "Si", "Si", "Si", "C", "C", "C", "C", "C", "C", "C", "C", "Si", "Si", "Si", "Si", "Si", "Si", "Si", "Si", "C", "C", "C", "C", "C", "C", "C", "C", "Si", "Si", "Si", "Si", "Si", "Si", "Si", "Si", "C", "C", "C", "C", "C", "C", "C", "C", "Si", "Si", "Si", "Si", "Si", "Si", "Si", "Si", "C", "C", "C", "C", "C", "C", "C", "C", "Si", "Si", "Si", "Si", "Si", "Si", "Si", "Si", "P", "P", "P", "P", "P", "P", "In", "In", "In", "In", "P", "In", "P", "P", "P", "P", "In", "P", "P", "In", "P", "P", "P", "P", "In", "P", "P", "In", "P", "P"], "cartesian_positions_angstrom": [[-6.071, 3.581, -15.233], [0.053, 3.788, -15.161], [-6.516, 0.41, -15.152], [-12.821, 1.358, -14.09], [-3.727, 3.837, -13.888], [-6.712, 0.419, -12.597], [-1.213, 3.155, -12.227], [-3.08, 0.461, -12.251], [-10.244, 2.35, -12.2], [-4.58, 2.088, -12.213], [-8.007, 2.687, -12.17], [-9.654, 0.192, -12.169], [-12.138, 4.95, -12.15], [-3.088, 0.031, -10.431], [-4.598, 2.619, -10.429], [-1.481, 2.723, -10.425], [-10.69, 2.634, -10.388], [-6.206, 5.316, -10.403], [0.001, -0.004, -10.365], [-9.286, 0.01, -10.345], [-7.719, 2.65, -10.335], [-4.658, 4.445, -9.873], [-12.266, 1.788, -9.799], [-3.042, 1.804, -9.774], [-7.705, 4.44, -9.766], [-1.557, 4.475, -9.75], [-6.161, 1.739, -9.76], [-10.764, 4.411, -9.717], [-9.214, 1.756, -9.649], [-4.617, 4.432, -7.944], [-12.294, 1.775, -7.904], [-3.057, 1.786, -7.898], [-1.55, 4.451, -7.879], [-6.151, 1.775, -7.88], [-7.706, 4.44, -7.873], [-10.772, 4.421, -7.852], [-9.225, 1.764, -7.806], [-4.608, 0.88, -7.27], [-6.152, 3.555, -7.258], [-3.088, 3.559, -7.256], [-1.531, 0.896, -7.245], [-0.012, 3.545, -7.237], [-10.772, 0.878, -7.22], [-7.677, 0.878, -7.215], [-9.225, 3.549, -7.208], [-12.308, 3.548, -5.352], [-1.536, 0.889, -5.357], [-9.228, 3.554, -5.331], [-10.771, 0.886, -5.34], [-6.148, 3.552, -5.362], [-7.684, 0.886, -5.336], [-3.08, 3.552, -5.363], [-4.608, 0.884, -5.372], [-10.77, 4.437, -4.716], [-12.307, 1.775, -4.717], [-7.684, 4.438, -4.716], [-9.226, 1.774, -4.716], [-4.614, 4.44, -4.727], [-6.144, 1.776, -4.726], [-1.542, 4.439, -4.725], [-3.076, 1.776, -4.729], [-10.765, 4.44, -2.836], [-12.303, 1.776, -2.836], [-7.69, 4.44, -2.836], [-9.227, 1.776, -2.836], [-4.614, 4.44, -2.836], [-6.152, 1.776, -2.836], [-1.538, 4.44, -2.836], [-3.076, 1.776, -2.836], [-9.227, 5.327, -2.205], [-10.765, 2.664, -2.205], [-6.152, 5.327, -2.205], [-7.69, 2.664, -2.205], [-3.076, 5.327, -2.205], [-4.614, 2.664, -2.205], [0.0, 0.0, -2.205], [-1.538, 2.664, -2.205], [-9.227, 5.327, -0.312], [-10.765, 2.664, -0.312], [-6.152, 5.327, -0.312], [-7.69, 2.664, -0.312], [-3.076, 5.327, -0.312], [-4.614, 2.664, -0.312], [0.0, 0.0, -0.312], [-1.538, 2.664, -0.312], [-10.765, 4.44, 0.312], [-12.303, 1.776, 0.312], [-7.69, 4.44, 0.312], [-9.227, 1.776, 0.312], [-4.614, 4.44, 0.312], [-6.152, 1.776, 0.312], [-1.538, 4.44, 0.312], [-3.076, 1.776, 0.312], [-10.765, 4.44, 2.199], [-12.303, 1.776, 2.199], [-7.69, 4.44, 2.199], [-9.227, 1.776, 2.199], [-4.614, 4.44, 2.199], [-6.152, 1.776, 2.199], [-1.538, 4.44, 2.199], [-3.076, 1.776, 2.199], [-12.303, 3.552, 2.83], [-1.538, 0.888, 2.83], [-9.227, 3.552, 2.83], [-10.765, 0.888, 2.83], [-6.152, 3.552, 2.83], [-7.69, 0.888, 2.83], [-3.076, 3.552, 2.83], [-4.614, 0.888, 2.83], [-12.301, 3.555, 4.73], [-1.537, 0.891, 4.727], [-9.226, 3.55, 4.734], [-10.767, 0.886, 4.73], [-6.152, 3.552, 4.732], [-7.692, 0.889, 4.732], [-3.076, 3.554, 4.729], [-4.612, 0.889, 4.726], [-10.762, 4.438, 5.35], [-12.303, 1.78, 5.342], [-7.688, 4.441, 5.349], [-9.234, 1.773, 5.348], [-4.613, 4.442, 5.347], [-6.149, 1.773, 5.343], [-1.538, 4.444, 5.34], [-3.076, 1.778, 5.344], [-1.535, 4.449, 7.234], [-3.076, 1.781, 7.239], [-6.149, 1.769, 7.24], [-12.306, 1.782, 7.24], [-4.609, 4.446, 7.247], [-9.242, 1.77, 7.253], [-7.686, 4.438, 7.255], [-10.759, 4.437, 7.257], [-1.542, 2.676, 7.849], [-12.3, 5.335, 7.85], [-7.692, 2.648, 7.842], [-4.613, 2.67, 7.861], [-3.069, 0.008, 7.868], [-6.143, 5.325, 7.876], [-9.222, 5.326, 7.876], [-10.78, 2.663, 7.882], [-7.7, 2.626, 9.726], [-1.555, 2.688, 9.75], [-4.624, 2.674, 9.759], [-12.29, 5.342, 9.752], [-3.053, 0.016, 9.777], [-6.148, 5.318, 9.815], [-9.204, 5.326, 9.816], [-10.803, 2.664, 9.829], [-7.673, 4.371, 10.347], [-1.508, 4.447, 10.371], [-0.071, 1.769, 10.392], [-3.088, 1.805, 10.382], [-10.764, 4.474, 10.389], [-4.588, 4.445, 10.426], [-6.153, 1.781, 10.379], [-9.234, 1.79, 10.397], [-0.767, 1.452, 12.635], [-7.646, 3.669, 12.552], [-2.976, 1.928, 12.62], [-5.982, 2.186, 12.629], [-1.246, 4.601, 12.664], [-9.321, 2.164, 12.669], [-4.014, 4.601, 13.007], [-10.807, 4.468, 13.008], [-7.554, 0.57, 13.931], [-0.915, 2.974, 14.984], [-10.465, 4.81, 15.61], [-4.443, 4.544, 15.803], [-4.534, 1.956, 16.043], [-10.757, 2.624, 15.88], [-8.325, 5.008, 16.192], [-2.454, 1.81, 16.78], [-8.134, 2.236, 17.185], [-1.97, -0.314, 16.643], [-5.604, 1.996, 17.966], [-12.221, 4.965, 18.288], [-5.551, -0.193, 18.261], [-11.547, 2.393, 17.952], [-3.708, -0.222, 19.493], [-9.731, 2.259, 19.236], [-3.122, 2.507, 19.496], [-9.775, 0.061, 19.615], [-0.848, 2.443, 20.803], [-7.24, -0.553, 20.366], [-0.541, 0.292, 20.841], [-7.122, 2.206, 21.066]]}, "structure_relaxed_in_r2scan": {"lattice_angstrom": [[0.0, 5.327, 0.0], [-12.303, 0.0, 0.0], [1.452, 1.72, 36.766]], "species": ["P", "P", "P", "In", "In", "In", "P", "P", "P", "P", "P", "P", "P", "C", "C", "C", "C", "C", "C", "C", "C", "Si", "Si", "Si", "Si", "Si", "Si", "Si", "Si", "C", "C", "C", "C", "C", "C", "C", "C", "Si", "Si", "Si", "Si", "Si", "Si", "Si", "Si", "C", "C", "C", "C", "C", "C", "C", "C", "Si", "Si", "Si", "Si", "Si", "Si", "Si", "Si", "C", "C", "C", "C", "C", "C", "C", "C", "Si", "Si", "Si", "Si", "Si", "Si", "Si", "Si", "C", "C", "C", "C", "C", "C", "C", "C", "Si", "Si", "Si", "Si", "Si", "Si", "Si", "Si", "C", "C", "C", "C", "C", "C", "C", "C", "Si", "Si", "Si", "Si", "Si", "Si", "Si", "Si", "C", "C", "C", "C", "C", "C", "C", "C", "Si", "Si", "Si", "Si", "Si", "Si", "Si", "Si", "C", "C", "C", "C", "C", "C", "C", "C", "Si", "Si", "Si", "Si", "Si", "Si", "Si", "Si", "C", "C", "C", "C", "C", "C", "C", "C", "Si", "Si", "Si", "Si", "Si", "Si", "Si", "Si", "P", "P", "P", "P", "P", "P", "In", "In", "In", "In", "P", "In", "P", "P", "P", "P", "In", "P", "P", "In", "P", "P", "P", "P", "In", "P", "P", "In", "P", "P"], "cartesian_positions_angstrom": [[-6.067, 3.529, -15.216], [0.046, 3.658, -15.146], [-6.524, 0.35, -15.118], [-12.976, 1.307, -14.003], [-3.732, 3.828, -13.888], [-6.681, 0.454, -12.58], [-1.233, 3.191, -12.225], [-3.081, 0.469, -12.276], [-10.251, 2.363, -12.205], [-4.606, 2.106, -12.216], [-8.001, 2.697, -12.165], [-9.644, 0.195, -12.17], [-12.126, 4.948, -12.156], [-3.086, 0.041, -10.442], [-4.601, 2.626, -10.419], [-1.476, 2.727, -10.419], [-10.687, 2.642, -10.389], [-6.208, 5.325, -10.391], [0.005, -0.001, -10.361], [-9.278, 0.02, -10.35], [-7.714, 2.658, -10.328], [-4.654, 4.451, -9.88], [-12.264, 1.79, -9.805], [-3.041, 1.814, -9.784], [-7.704, 4.447, -9.767], [-1.558, 4.483, -9.762], [-6.163, 1.747, -9.76], [-10.763, 4.421, -9.722], [-9.21, 1.765, -9.66], [-4.614, 4.435, -7.939], [-12.291, 1.779, -7.897], [-3.055, 1.788, -7.895], [-1.547, 4.454, -7.879], [-6.15, 1.781, -7.872], [-7.706, 4.445, -7.866], [-10.768, 4.425, -7.849], [-9.223, 1.769, -7.806], [-4.606, 0.883, -7.277], [-6.15, 3.56, -7.263], [-3.086, 3.562, -7.262], [-1.529, 0.898, -7.251], [-0.01, 3.549, -7.243], [-10.769, 0.883, -7.225], [-7.677, 0.883, -7.22], [-9.224, 3.552, -7.213], [-12.309, 3.55, -5.349], [-1.535, 0.891, -5.354], [-9.228, 3.553, -5.33], [-10.77, 0.886, -5.338], [-6.149, 3.555, -5.358], [-7.683, 0.887, -5.334], [-3.081, 3.553, -5.36], [-4.608, 0.885, -5.368], [-10.769, 4.438, -4.72], [-12.306, 1.776, -4.722], [-7.685, 4.439, -4.72], [-9.226, 1.774, -4.72], [-4.614, 4.441, -4.731], [-6.144, 1.778, -4.73], [-1.543, 4.44, -4.73], [-3.076, 1.777, -4.733], [-10.765, 4.44, -2.836], [-12.303, 1.776, -2.836], [-7.69, 4.44, -2.836], [-9.227, 1.776, -2.836], [-4.614, 4.44, -2.836], [-6.152, 1.776, -2.836], [-1.538, 4.44, -2.836], [-3.076, 1.776, -2.836], [-9.227, 5.327, -2.205], [-10.765, 2.664, -2.205], [-6.152, 5.327, -2.205], [-7.69, 2.664, -2.205], [-3.076, 5.327, -2.205], [-4.614, 2.664, -2.205], [0.0, 0.0, -2.205], [-1.538, 2.664, -2.205], [-9.227, 5.327, -0.312], [-10.765, 2.664, -0.312], [-6.152, 5.327, -0.312], [-7.69, 2.664, -0.312], [-3.076, 5.327, -0.312], [-4.614, 2.664, -0.312], [0.0, 0.0, -0.312], [-1.538, 2.664, -0.312], [-10.765, 4.44, 0.312], [-12.303, 1.776, 0.312], [-7.69, 4.44, 0.312], [-9.227, 1.776, 0.312], [-4.614, 4.44, 0.312], [-6.152, 1.776, 0.312], [-1.538, 4.44, 0.312], [-3.076, 1.776, 0.312], [-10.765, 4.44, 2.199], [-12.303, 1.776, 2.199], [-7.69, 4.44, 2.199], [-9.227, 1.776, 2.199], [-4.614, 4.44, 2.199], [-6.152, 1.776, 2.199], [-1.538, 4.44, 2.199], [-3.076, 1.776, 2.199], [-12.303, 3.552, 2.83], [-1.538, 0.888, 2.83], [-9.227, 3.552, 2.83], [-10.765, 0.888, 2.83], [-6.152, 3.552, 2.83], [-7.69, 0.888, 2.83], [-3.076, 3.552, 2.83], [-4.614, 0.888, 2.83], [-12.298, 3.553, 4.726], [-1.537, 0.89, 4.724], [-9.225, 3.55, 4.73], [-10.765, 0.885, 4.727], [-6.149, 3.55, 4.729], [-7.69, 0.887, 4.729], [-3.074, 3.554, 4.725], [-4.612, 0.887, 4.723], [-10.76, 4.437, 5.352], [-12.302, 1.778, 5.344], [-7.686, 4.439, 5.349], [-9.232, 1.773, 5.348], [-4.612, 4.442, 5.349], [-6.148, 1.772, 5.345], [-1.535, 4.442, 5.342], [-3.075, 1.778, 5.344], [-1.531, 4.445, 7.227], [-3.075, 1.78, 7.232], [-6.146, 1.768, 7.234], [-12.302, 1.78, 7.235], [-4.606, 4.444, 7.244], [-9.238, 1.772, 7.246], [-7.682, 4.435, 7.246], [-10.756, 4.437, 7.252], [-1.54, 2.672, 7.854], [-12.298, 5.332, 7.856], [-7.688, 2.646, 7.842], [-4.611, 2.667, 7.865], [-3.062, 0.006, 7.87], [-6.141, 5.324, 7.881], [-9.216, 5.325, 7.875], [-10.778, 2.662, 7.888], [-7.695, 2.628, 9.717], [-1.55, 2.685, 9.746], [-4.62, 2.668, 9.753], [-12.285, 5.338, 9.742], [-3.045, 0.016, 9.766], [-6.14, 5.317, 9.816], [-9.2, 5.324, 9.801], [-10.795, 2.66, 9.826], [-7.672, 4.375, 10.348], [-1.503, 4.45, 10.375], [-0.071, 1.759, 10.405], [-3.083, 1.799, 10.392], [-10.757, 4.469, 10.404], [-4.571, 4.442, 10.445], [-6.149, 1.782, 10.383], [-9.229, 1.784, 10.402], [-0.79, 1.466, 12.658], [-7.66, 3.664, 12.552], [-3.002, 1.912, 12.628], [-5.989, 2.203, 12.643], [-1.204, 4.621, 12.653], [-9.3, 2.15, 12.681], [-4.029, 4.508, 13.015], [-10.829, 4.392, 13.017], [-7.495, 0.539, 13.966], [-0.939, 3.136, 15.147], [-10.412, 4.763, 15.576], [-4.476, 4.608, 15.82], [-4.578, 2.024, 16.149], [-10.724, 2.567, 15.839], [-8.276, 4.933, 16.184], [-2.495, 1.902, 16.892], [-8.174, 2.134, 17.145], [-2.032, -0.215, 16.747], [-5.686, 2.016, 18.047], [-12.192, 4.97, 18.277], [-5.605, -0.182, 18.305], [-11.523, 2.404, 17.94], [-3.754, -0.224, 19.528], [-9.727, 2.233, 19.235], [-3.159, 2.526, 19.633], [-9.8, 0.037, 19.658], [-0.769, 2.423, 20.701], [-7.286, -0.555, 20.379], [-0.567, 0.257, 20.854], [-7.16, 2.226, 21.104]]}}, {"contact_face": "(21-31)", "contact_strains_percent": [2.1, -6.3], "area_angstrom2": 65.5, "formula": "C72In10P31Si72", "electron_barrier_eV": 1.39, "hole_barrier_eV": 1.75, "interface_energy_J_per_m2": 1.56, "rough_electron_barrier_at_the_opposite_face_eV": 1.1, "k_mesh": [6, 2, 1], "largest_force_eV_per_angstrom": 0.066, "relaxation_settled": true, "thickest_mixed_layer_angstrom": 0.0, "contact_atoms": 41, "contact_atoms_over_3.6_angstrom_from_the_semiconductors": 25, "structure_from_the_learned_potential": {"lattice_angstrom": [[0.0, 5.327, 0.0], [-12.303, 0.0, 0.0], [-5.594, 1.593, 36.085]], "species": ["P", "P", "P", "In", "In", "In", "P", "P", "P", "P", "P", "P", "C", "C", "C", "C", "C", "C", "C", "C", "Si", "Si", "Si", "Si", "Si", "Si", "Si", "Si", "C", "C", "C", "C", "C", "C", "C", "C", "Si", "Si", "Si", "Si", "Si", "Si", "Si", "Si", "C", "C", "C", "C", "C", "C", "C", "C", "Si", "Si", "Si", "Si", "Si", "Si", "Si", "Si", "C", "C", "C", "C", "C", "C", "C", "C", "Si", "Si", "Si", "Si", "Si", "Si", "Si", "Si", "C", "C", "C", "C", "C", "C", "C", "C", "Si", "Si", "Si", "Si", "Si", "Si", "Si", "Si", "C", "C", "C", "C", "C", "C", "C", "C", "Si", "Si", "Si", "Si", "Si", "Si", "Si", "Si", "C", "C", "C", "C", "C", "C", "C", "C", "Si", "Si", "Si", "Si", "Si", "Si", "Si", "Si", "C", "C", "C", "C", "C", "C", "C", "C", "Si", "Si", "Si", "Si", "Si", "Si", "Si", "Si", "C", "C", "C", "C", "C", "C", "C", "C", "Si", "Si", "Si", "Si", "Si", "Si", "Si", "Si", "P", "P", "P", "P", "P", "P", "P", "In", "In", "In", "P", "P", "P", "P", "P", "In", "P", "P", "In", "P", "P", "P", "P", "In", "P", "P", "In", "P", "P"], "cartesian_positions_angstrom": [[-8.568, 2.607, -15.029], [-2.359, 2.492, -14.777], [-2.657, 0.298, -14.812], [-8.594, 5.212, -14.67], [-0.738, 2.739, -12.693], [-3.812, 0.062, -12.572], [-7.094, 2.462, -12.208], [-6.437, 0.256, -12.2], [-9.856, 5.056, -12.21], [-12.111, 0.068, -12.206], [-10.422, 2.82, -12.209], [-4.836, 2.725, -12.156], [-9.308, 5.289, -10.433], [-1.502, 2.665, -10.454], [-7.602, 2.635, -10.409], [-6.197, 0.026, -10.362], [-3.114, 0.002, -10.393], [-10.732, 2.68, -10.371], [-12.3, 5.324, -10.363], [-4.62, 2.663, -10.331], [-1.58, 4.422, -9.838], [-9.201, 1.76, -9.818], [-7.716, 4.422, -9.805], [-3.025, 1.77, -9.827], [-0.01, 1.791, -9.774], [-4.614, 4.457, -9.743], [-10.802, 4.426, -9.678], [-6.124, 1.769, -9.656], [-9.212, 1.761, -7.913], [-7.71, 4.428, -7.905], [-1.544, 4.441, -7.911], [-3.065, 1.782, -7.903], [-12.293, 1.779, -7.885], [-4.629, 4.446, -7.865], [-10.774, 4.434, -7.833], [-6.146, 1.772, -7.815], [-1.537, 0.885, -7.262], [-3.072, 3.552, -7.257], [-9.23, 3.536, -7.242], [-7.693, 0.874, -7.236], [-10.763, 0.894, -7.241], [-0.024, 3.549, -7.238], [-6.159, 3.559, -7.229], [-4.589, 0.891, -7.229], [-12.31, 3.551, -5.348], [-1.535, 0.887, -5.36], [-9.226, 3.544, -5.353], [-10.761, 0.89, -5.351], [-6.155, 3.555, -5.344], [-7.693, 0.881, -5.348], [-3.076, 3.552, -5.357], [-4.605, 0.89, -5.342], [-10.768, 4.437, -4.727], [-12.305, 1.775, -4.725], [-7.692, 4.435, -4.718], [-9.227, 1.772, -4.719], [-4.61, 4.44, -4.723], [-6.15, 1.774, -4.724], [-1.541, 4.442, -4.725], [-3.069, 1.778, -4.724], [-10.765, 4.44, -2.836], [-12.303, 1.776, -2.836], [-7.69, 4.44, -2.836], [-9.227, 1.776, -2.836], [-4.614, 4.44, -2.836], [-6.152, 1.776, -2.836], [-1.538, 4.44, -2.836], [-3.076, 1.776, -2.836], [-9.227, 5.327, -2.205], [-10.765, 2.664, -2.205], [-6.152, 5.327, -2.205], [-7.69, 2.664, -2.205], [-3.076, 5.327, -2.205], [-4.614, 2.664, -2.205], [0.0, 0.0, -2.205], [-1.538, 2.664, -2.205], [-9.227, 5.327, -0.312], [-10.765, 2.664, -0.312], [-6.152, 5.327, -0.312], [-7.69, 2.664, -0.312], [-3.076, 5.327, -0.312], [-4.614, 2.664, -0.312], [0.0, 0.0, -0.312], [-1.538, 2.664, -0.312], [-10.765, 4.44, 0.312], [-12.303, 1.776, 0.312], [-7.69, 4.44, 0.312], [-9.227, 1.776, 0.312], [-4.614, 4.44, 0.312], [-6.152, 1.776, 0.312], [-1.538, 4.44, 0.312], [-3.076, 1.776, 0.312], [-10.765, 4.44, 2.199], [-12.303, 1.776, 2.199], [-7.69, 4.44, 2.199], [-9.227, 1.776, 2.199], [-4.614, 4.44, 2.199], [-6.152, 1.776, 2.199], [-1.538, 4.44, 2.199], [-3.076, 1.776, 2.199], [-12.303, 3.552, 2.83], [-1.538, 0.888, 2.83], [-9.227, 3.552, 2.83], [-10.765, 0.888, 2.83], [-6.152, 3.552, 2.83], [-7.69, 0.888, 2.83], [-3.076, 3.552, 2.83], [-4.614, 0.888, 2.83], [-12.302, 3.55, 4.727], [-1.542, 0.887, 4.732], [-9.222, 3.556, 4.722], [-10.766, 0.891, 4.722], [-6.147, 3.554, 4.729], [-7.684, 0.893, 4.726], [-3.076, 3.554, 4.734], [-4.613, 0.89, 4.736], [-10.763, 4.442, 5.335], [-12.308, 1.772, 5.346], [-7.684, 4.444, 5.343], [-9.225, 1.778, 5.333], [-4.614, 4.441, 5.359], [-6.148, 1.782, 5.355], [-1.534, 4.437, 5.352], [-3.079, 1.78, 5.359], [-9.228, 1.779, 7.216], [-10.758, 4.441, 7.221], [-0.009, 1.763, 7.241], [-1.526, 4.432, 7.249], [-7.681, 4.448, 7.236], [-6.15, 1.793, 7.256], [-3.084, 1.783, 7.262], [-4.613, 4.445, 7.262], [-10.771, 2.661, 7.829], [-9.223, 5.334, 7.84], [-3.061, 5.326, 7.868], [-7.703, 2.67, 7.859], [-12.286, 5.312, 7.877], [-1.539, 2.658, 7.884], [-6.151, 0.023, 7.877], [-4.619, 2.676, 7.911], [-10.788, 2.646, 9.699], [-3.039, 5.324, 9.752], [-9.209, 0.009, 9.738], [-7.74, 2.681, 9.761], [-6.152, 0.054, 9.784], [-12.251, 5.286, 9.797], [-1.541, 2.644, 9.801], [-4.627, 2.693, 9.858], [-7.678, 4.466, 10.336], [-12.283, 1.753, 10.384], [-9.294, 1.767, 10.37], [-1.508, 4.421, 10.417], [-3.076, 1.757, 10.408], [-10.676, 4.373, 10.382], [-4.595, 4.513, 10.405], [-6.211, 1.842, 10.462], [-4.665, 5.176, 12.549], [-12.063, 1.749, 12.608], [-3.019, 1.285, 12.643], [-7.726, 4.209, 12.591], [-9.841, 1.721, 12.62], [-9.997, 3.916, 12.628], [-6.712, 2.185, 12.676], [-0.944, 4.739, 13.014], [-4.49, 3.013, 13.825], [-7.661, 4.609, 15.358], [-1.142, 4.164, 15.532], [-1.412, 1.974, 15.591], [-7.766, 1.85, 15.769], [-5.211, 3.844, 16.146], [-5.696, 1.739, 16.549], [-11.351, 1.633, 16.859], [-11.411, 4.385, 16.212], [-2.433, 1.857, 17.535], [-3.075, 4.552, 17.582], [-8.716, 4.112, 17.984], [-8.866, 1.913, 17.731], [-0.67, 4.162, 19.173], [-0.704, 1.974, 18.947], [-6.307, 1.5, 19.116], [-6.94, 4.222, 19.326], [-10.287, 1.809, 20.47], [-10.48, 4.556, 19.926], [-3.878, 4.129, 20.172], [-4.327, 2.096, 20.655]]}, "structure_relaxed_in_r2scan": {"lattice_angstrom": [[0.0, 5.327, 0.0], [-12.303, 0.0, 0.0], [-5.508, 1.532, 36.108]], "species": ["P", "P", "P", "In", "In", "In", "P", "P", "P", "P", "P", "P", "C", "C", "C", "C", "C", "C", "C", "C", "Si", "Si", "Si", "Si", "Si", "Si", "Si", "Si", "C", "C", "C", "C", "C", "C", "C", "C", "Si", "Si", "Si", "Si", "Si", "Si", "Si", "Si", "C", "C", "C", "C", "C", "C", "C", "C", "Si", "Si", "Si", "Si", "Si", "Si", "Si", "Si", "C", "C", "C", "C", "C", "C", "C", "C", "Si", "Si", "Si", "Si", "Si", "Si", "Si", "Si", "C", "C", "C", "C", "C", "C", "C", "C", "Si", "Si", "Si", "Si", "Si", "Si", "Si", "Si", "C", "C", "C", "C", "C", "C", "C", "C", "Si", "Si", "Si", "Si", "Si", "Si", "Si", "Si", "C", "C", "C", "C", "C", "C", "C", "C", "Si", "Si", "Si", "Si", "Si", "Si", "Si", "Si", "C", "C", "C", "C", "C", "C", "C", "C", "Si", "Si", "Si", "Si", "Si", "Si", "Si", "Si", "C", "C", "C", "C", "C", "C", "C", "C", "Si", "Si", "Si", "Si", "Si", "Si", "Si", "Si", "P", "P", "P", "P", "P", "P", "P", "In", "In", "In", "P", "P", "P", "P", "P", "In", "P", "P", "In", "P", "P", "P", "P", "In", "P", "P", "In", "P", "P"], "cartesian_positions_angstrom": [[-8.637, 2.644, -15.129], [-2.407, 2.514, -14.775], [-2.729, 0.311, -14.801], [-8.705, 5.24, -14.832], [-0.78, 2.681, -12.686], [-3.794, 0.009, -12.543], [-7.101, 2.467, -12.22], [-6.403, 0.244, -12.182], [-9.838, 5.086, -12.226], [-12.132, 0.049, -12.205], [-10.454, 2.854, -12.208], [-4.805, 2.691, -12.15], [-9.305, 5.294, -10.443], [-1.5, 2.666, -10.445], [-7.596, 2.635, -10.418], [-6.188, 0.028, -10.347], [-3.111, 0.002, -10.38], [-10.723, 2.684, -10.374], [-12.296, 5.327, -10.364], [-4.614, 2.669, -10.326], [-1.573, 4.425, -9.836], [-9.194, 1.762, -9.816], [-7.712, 4.424, -9.805], [-3.026, 1.77, -9.824], [-0.003, 1.794, -9.773], [-4.612, 4.461, -9.73], [-10.796, 4.43, -9.685], [-6.12, 1.773, -9.66], [-9.207, 1.763, -7.91], [-7.705, 4.429, -7.901], [-1.54, 4.442, -7.906], [-3.062, 1.784, -7.898], [-12.289, 1.781, -7.882], [-4.625, 4.445, -7.854], [-10.769, 4.435, -7.836], [-6.141, 1.771, -7.815], [-1.535, 0.886, -7.262], [-3.068, 3.552, -7.254], [-9.226, 3.537, -7.243], [-7.689, 0.874, -7.237], [-10.758, 0.894, -7.245], [-0.018, 3.552, -7.24], [-6.156, 3.557, -7.229], [-4.587, 0.892, -7.227], [-12.308, 3.552, -5.348], [-1.533, 0.887, -5.359], [-9.225, 3.544, -5.352], [-10.76, 0.891, -5.352], [-6.156, 3.556, -5.342], [-7.691, 0.881, -5.347], [-3.074, 3.552, -5.354], [-4.604, 0.89, -5.34], [-10.766, 4.438, -4.727], [-12.303, 1.776, -4.725], [-7.691, 4.436, -4.718], [-9.226, 1.772, -4.719], [-4.609, 4.44, -4.722], [-6.149, 1.775, -4.723], [-1.539, 4.441, -4.724], [-3.068, 1.778, -4.723], [-10.765, 4.44, -2.836], [-12.303, 1.776, -2.836], [-7.69, 4.44, -2.836], [-9.227, 1.776, -2.836], [-4.614, 4.44, -2.836], [-6.152, 1.776, -2.836], [-1.538, 4.44, -2.836], [-3.076, 1.776, -2.836], [-9.227, 5.327, -2.205], [-10.765, 2.664, -2.205], [-6.152, 5.327, -2.205], [-7.69, 2.664, -2.205], [-3.076, 5.327, -2.205], [-4.614, 2.664, -2.205], [0.0, 0.0, -2.205], [-1.538, 2.664, -2.205], [-9.227, 5.327, -0.312], [-10.765, 2.664, -0.312], [-6.152, 5.327, -0.312], [-7.69, 2.664, -0.312], [-3.076, 5.327, -0.312], [-4.614, 2.664, -0.312], [0.0, 0.0, -0.312], [-1.538, 2.664, -0.312], [-10.765, 4.44, 0.312], [-12.303, 1.776, 0.312], [-7.69, 4.44, 0.312], [-9.227, 1.776, 0.312], [-4.614, 4.44, 0.312], [-6.152, 1.776, 0.312], [-1.538, 4.44, 0.312], [-3.076, 1.776, 0.312], [-10.765, 4.44, 2.199], [-12.303, 1.776, 2.199], [-7.69, 4.44, 2.199], [-9.227, 1.776, 2.199], [-4.614, 4.44, 2.199], [-6.152, 1.776, 2.199], [-1.538, 4.44, 2.199], [-3.076, 1.776, 2.199], [-12.303, 3.552, 2.83], [-1.538, 0.888, 2.83], [-9.227, 3.552, 2.83], [-10.765, 0.888, 2.83], [-6.152, 3.552, 2.83], [-7.69, 0.888, 2.83], [-3.076, 3.552, 2.83], [-4.614, 0.888, 2.83], [-12.304, 3.549, 4.722], [-1.544, 0.886, 4.726], [-9.225, 3.554, 4.718], [-10.768, 0.889, 4.718], [-6.149, 3.554, 4.723], [-7.686, 0.891, 4.722], [-3.077, 3.552, 4.728], [-4.616, 0.888, 4.73], [-10.765, 4.441, 5.338], [-12.31, 1.771, 5.347], [-7.686, 4.442, 5.343], [-9.227, 1.777, 5.336], [-4.615, 4.44, 5.359], [-6.15, 1.782, 5.355], [-1.536, 4.436, 5.353], [-3.081, 1.779, 5.359], [-9.231, 1.776, 7.214], [-10.759, 4.438, 7.218], [-0.009, 1.764, 7.233], [-1.53, 4.432, 7.243], [-7.686, 4.446, 7.228], [-6.154, 1.792, 7.25], [-3.084, 1.781, 7.253], [-4.616, 4.445, 7.255], [-10.773, 2.659, 7.834], [-9.224, 5.332, 7.845], [-3.064, 5.327, 7.87], [-7.707, 2.671, 7.861], [-12.288, 5.312, 7.876], [-1.54, 2.656, 7.884], [-6.157, 0.02, 7.873], [-4.619, 2.674, 7.908], [-10.784, 2.648, 9.696], [-3.044, 5.327, 9.748], [-9.211, 0.008, 9.74], [-7.739, 2.686, 9.758], [-6.158, 0.049, 9.771], [-12.256, 5.293, 9.787], [-1.538, 2.638, 9.791], [-4.626, 2.693, 9.848], [-7.679, 4.469, 10.349], [-12.283, 1.752, 10.388], [-9.293, 1.767, 10.372], [-1.509, 4.414, 10.422], [-3.075, 1.758, 10.415], [-10.688, 4.378, 10.382], [-4.598, 4.515, 10.4], [-6.209, 1.838, 10.459], [-4.7, 5.21, 12.536], [-12.08, 1.749, 12.626], [-3.032, 1.301, 12.657], [-7.735, 4.189, 12.616], [-9.868, 1.767, 12.627], [-10.02, 3.953, 12.647], [-6.724, 2.172, 12.669], [-0.979, 4.749, 12.974], [-4.503, 3.044, 13.782], [-7.655, 4.567, 15.407], [-1.132, 4.169, 15.495], [-1.41, 1.986, 15.598], [-7.749, 1.813, 15.852], [-5.181, 3.833, 16.122], [-5.673, 1.726, 16.579], [-11.319, 1.62, 16.768], [-11.418, 4.387, 16.253], [-2.431, 1.858, 17.544], [-3.023, 4.564, 17.512], [-8.701, 4.07, 18.039], [-8.893, 1.868, 17.77], [-0.597, 4.152, 19.113], [-0.672, 1.949, 18.91], [-6.309, 1.458, 19.129], [-6.91, 4.19, 19.347], [-10.275, 1.775, 20.541], [-10.464, 4.546, 19.95], [-3.852, 4.107, 20.096], [-4.338, 2.083, 20.64]]}}], "notes_on_the_results": {"notes": ["the search could add or remove atoms at the chemical potentials given, as if from a reservoir, and the interface energy includes what that gained; had the two crystals been their only source, with pure elements left over, the same cells would give 1.62 J/m², or less if those elements reacted in turn"]}, "run_times": ["structure search with the learned potential PET-MAD, 2 runs (185 to 187 atoms): 759 to 796 s each on 16 vCPUs (AMD EPYC).", "r²SCAN relaxation in our DFT code, 2 runs (185 to 187 atoms): 237 to 251 s each on 16 vCPUs (AMD EPYC, Intel Xeon).", "r²SCAN single point in our DFT code (187 atoms): 344 s on 16 vCPUs (Intel Xeon).", "r²SCAN single point in our DFT code (185 atoms): 108 s on 16 vCPUs (AMD EPYC)."]}